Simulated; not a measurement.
{"property": "how strain changes a hop's barrier", "host": "WC-type TaN", "formula": "TaN", "defect": "Ni on a site of Ta paired with a vacancy of Ta", "symbol": "Ni_Ta–v_Ta", "method": "Plane-wave PAW DFT, in a supercell of 96 sites with 5×5×4 k-points, Methfessel–Paxton smearing of 0.2 eV and the defect's own symmetry, at 0 K and without vibrations, dispersion or spin–orbit coupling. The starts are the lowest form and the highest saddle of the lowest path for long-range travel that a search with elastic bands had found in r²SCAN, without strain and with an older build. That path keeps the vacancy within 4.2 Å of the guest. PBEsol relaxed the atoms to 0.005 eV/Å without strain, and to 0.01 at each strain of the series. The saddle, to twice those forces, came from a minimum-mode search on 2×2×2 k-points that tested its curvature and order once but not its ends, and was mostly followed by relaxations across that mode and our own Newton steps along it. r²SCAN and RPBE each moved the atoms again, without strain. Each method has its own lattice and elastic constants, and its cutoff's middle is 510 eV in PBEsol, 570 eV in r²SCAN and 510 eV in RPBE. Each relaxed cell was searched for lower electronic states of that symmetry. A strained one starts from the unstrained structure and magnetic order, so another form may come lower under strain. Dipoles come from the stress less the perfect supercell's, averaged over the defect's own symmetry.", "known_error": "This kind missed its check against measurements. The main methods missed five measured migration volumes, all small and four of them in metals, by 93% of their mean size on average, and one in its sign. PBEsol came within 15% on average of ten activation volumes of diffusion in Cu, Ag, Au and Al, but those are mostly the vacancy's formation. Five interstitials' anisotropies at rest in bcc metals came within 4% on average, though four were measured only as one range. No compound or saddle's anisotropy was checked. The k-mesh suits the barrier and the migration volume, in which its error mostly cancels, but is coarse for each state's own relaxation volume and dipole. ", "definitions": "Strain and stress are positive in tension. The conventional cell's a lies along x and its b in the plane of x and y, and tensors are listed as xx, yy, zz, yz, xz and xy. The elastic dipole is minus the formation energy's slope in the strain, with the atoms' chemical potentials fixed. The relaxation volume is that energy's slope in the pressure, where 1 Å³ is 6.24 meV/GPa. It's the crystal's change of volume at a fixed number of sites. An atom's listed neighbours are only its nearest, and may leave out bonds that are over about a tenth longer. So these volumes and the series leave out the new site that a vacancy's atom may take elsewhere, which its formation volume and enthalpy would include. The barrier is the saddle's energy over the lowest form's, which needn't lie beside it, and leaves out the defect's formation. The migration dipole is the saddle's less the mean over the lowest form's orientations, and a positive migration volume means that pressure raises the barrier. Under biaxial strain the crystal is a film on the named plane with a free face, and under uniaxial stress a bar along the named direction with free sides, both by linear elasticity. Slopes are for the printed orientation under each equivalent plane or direction. The series takes at each sign the one that lowers the energy most, as if the defect could turn, and does so for the form and the saddle separately, so it gives the easiest copy of this hop, which needn't be enough for long-range travel. The barrier's slopes hold only while a strain splits the lowest form's orientations by less than kT.", "notes": ["In this host the slopes under biaxial strain or uniaxial stress may depend on the k-mesh. In three of eight repeats on a finer k-mesh in non-cubic metals, a single defect's slope under biaxial strain or uniaxial stress moved by 12 to 17%, while its volume held.", "Another form lay within 0.15 eV of the lowest, and could fall below it under strain.", "Without strain, one such path runs only within one plane, or any equivalent one, and the search found none as low that spreads further.", "At some strains the program doubted the state or energy of the lowest form (carriers_across_gap).", "At some strains the program doubted the state or energy of the saddle (unfinished_magnetic_search)."], "host_crystal": {"space_group": "P-6m2", "a_b_c_Å": {"PBEsol": [2.924, 2.924, 2.871], "r²SCAN": [2.936, 2.936, 2.885], "RPBE": [2.964, 2.964, 2.913]}, "volume_per_atom_Å3": {"PBEsol": 10.63, "r²SCAN": 10.77, "RPBE": 11.08}, "bulk_modulus_GPa": {"PBEsol": 359, "r²SCAN": 356, "RPBE": 319}, "elastic_constants_in_PBEsol_GPa": {"C11": 666, "C12": 216, "C13": 156, "C33": 852, "C44": 254, "C66": 225}}, "lowest_form": {"structure_in_PBEsol": {"point_group_within_0.04_Å": "-6m2", "in_words": "One Ni lies between the sites, with 3 N at 1.89 Å. A site of Ta, which in the perfect crystal has 6 neighbours at a mean 2.22 Å, is empty, with 6 N at 2.33 to 2.37 Å from its middle. A second has the same distances.", "nearest_atoms_Å": ["Ni 0.00 0.00 0.00", "N 0.00 1.89 0.00", "N 1.64 -0.94 0.00", "N -1.64 -0.94 0.00", "N 1.54 -0.89 -2.93", "N -1.54 -0.89 -2.93", "N 0.00 1.78 2.93", "N 1.54 -0.89 2.93", "N -1.54 -0.89 2.93", "N 0.00 1.78 -2.93"]}, "Bader_charges_and_volumes_in_PBEsol": "Ni +0.56 e and 12.9 Å³; the perfect host's N -1.57 e and 9.6 Å³; the perfect host's Ta +1.57 e and 11.6 Å³", "elastic_dipole_eV": {"PBEsol": [-6.3, -6.3, -17.6, 0.0, 0.0, 0.0], "r²SCAN": [-5.6, -5.6, -17.8, 0.0, 0.0, 0.0], "RPBE": [-3.8, -3.8, -16.4, 0.0, 0.0, 0.0]}, "relaxation_volume_Å3": {"PBEsol": -4.3, "r²SCAN": -4.1, "RPBE": -3.8}}, "saddle": {"structure_in_PBEsol": {"point_group_within_0.04_Å": "m", "in_words": "One Ni has 3 N at 2.09 Å, and lies 0.32 Å from a site of Ta, which in the perfect crystal has 6 neighbours at a mean 2.22 Å. One Ta lies between the sites, with 2 N at 1.92 to 1.94 Å. A site of Ta, which in the perfect crystal has 6 neighbours at a mean 2.22 Å, is empty, with 6 N at 2.23 to 2.34 Å from its middle. A second has the same distances.", "nearest_atoms_Å": ["Ni -1.74 1.00 0.23", "Ta 0.69 -0.40 -0.09", "N -0.24 0.14 -1.68", "N -0.29 0.17 1.48", "N -1.64 2.74 1.40", "N -3.19 0.05 1.40", "N 1.33 -2.37 1.34", "N 2.72 0.04 1.34", "N 1.33 -2.37 -1.49", "N 2.72 0.03 -1.49", "N -1.76 -2.45 -1.56", "N -1.76 -2.45 1.41", "N 1.24 2.75 -1.56", "N 1.24 2.75 1.41"]}, "change_in_the_cell's_moment_μB": {"PBEsol": 0.0, "r²SCAN": 1.2, "RPBE": 1.1}, "guest's_moment_μB": {"PBEsol": 0.0, "r²SCAN": 0.0, "RPBE": 0.0}, "Bader_charges_and_volumes_in_PBEsol": "Ni +0.32 e and 11.3 Å³; Ta +1.97 e and 13.0 Å³", "elastic_dipole_eV": {"PBEsol": [5.2, -2.0, -26.8, 0.4, -0.7, -6.3], "r²SCAN": [5.8, -0.6, -26.8, 0.4, -0.7, -5.6], "RPBE": [7.0, 1.0, -23.9, 0.3, -0.5, -5.2]}, "relaxation_volume_Å3": {"PBEsol": -3.0, "r²SCAN": -2.7, "RPBE": -2.1}}, "hop": {"largest_moves_between_its_ends": "Ta by (1.3, 2.3, 0.0) Å", "barrier_eV": {"PBEsol": 2.95, "r²SCAN": 2.73, "RPBE": 2.7}, "migration_dipole_eV": {"PBEsol": [11.5, 4.3, -9.2, 0.4, -0.7, -6.3], "r²SCAN": [11.4, 5.0, -9.0, 0.4, -0.7, -5.6], "RPBE": [10.8, 4.8, -7.5, 0.3, -0.5, -5.2]}, "migration_volume_Å3": {"PBEsol": 1.3, "r²SCAN": 1.4, "RPBE": 1.7}, "slopes_of_the_barrier": {"meV_per_%_of_biaxial_strain": {"(0 0 1)": {"PBEsol": -192, "r²SCAN": -195, "RPBE": -182}}, "meV_per_%_of_strain_under_uniaxial_stress": {"[1 0 0], [0 1 0]": {"PBEsol": -115, "r²SCAN": -111, "RPBE": -103}, "[1 1 0]": {"PBEsol": 26, "r²SCAN": 14, "RPBE": 13}}}, "classical_rates_with_an_assumed_prefactor_of_1e13_per_s": {"at_400_°C": {"log10_of_hops_per_s": {"PBEsol": -9.1, "r²SCAN": -7.4, "RPBE": -7.2}, "factor_at_1_GPa_of_pressure": {"PBEsol": 0.87, "r²SCAN": 0.86, "RPBE": 0.84}, "range_of_the_methods_in_decades": 1.9}}}, "agreement_of_the_methods": "Each of the defect's volumes and slopes has 3 methods. Of the 6 that aren't close to zero, they agree on every sign, and their range is a median 16% of the largest size.", "series_in_PBEsol": {"hydrostatic_pressure": {"volume_change_%": [-1.5, 0.0, 1.5], "pressure_GPa": [5.57, 0.0, -5.19], "lowest_form": {"mean_distance_from_Ni_to_its_3_nearest_N_Å": [1.876, 1.889, 1.901], "mean_distance_from_an_empty_site_of_Ta_to_its_neighbours_Å": [2.333, 2.348, 2.365]}, "saddle": {"mean_distance_from_Ni_to_its_3_nearest_N_Å": [2.083, 2.09, 2.098], "mean_distance_from_an_empty_site_of_Ta_to_its_neighbours_less_any_that_has_left_its_site_Å": [2.281, 2.298, 2.315]}, "barrier_eV": [2.994, 2.953, 2.906]}, "biaxial_strain_on_(0 0 1)": {"strain_%": [-2.0, -1.0, 0.0, 1.0, 2.0], "stress_GPa": [-17.87, -8.59, 0.0, 7.93, 15.24], "volume_change_per_unit_strain": 1.63, "lowest_form": {"mean_distance_from_Ni_to_its_3_nearest_N_Å": [1.853, 1.87, 1.889, 1.908, 1.93], "mean_distance_from_an_empty_site_of_Ta_to_its_neighbours_Å": [2.32, 2.334, 2.348, 2.364, 2.38]}, "saddle": {"mean_distance_from_Ni_to_its_3_nearest_N_Å": [2.059, 2.074, 2.09, 2.107, 2.126], "mean_distance_from_an_empty_site_of_Ta_to_its_neighbours_less_any_that_has_left_its_site_Å": [2.271, 2.284, 2.298, 2.312, 2.326]}, "barrier_eV": [3.275, 3.13, 2.953, 2.746, 2.512]}, "uniaxial_stress_along_[1 0 0]_unless_another_is_named": {"strain_%": [-1.0, 0.0, 1.0], "stress_GPa": [-6.01, 0.0, 5.63], "volume_change_per_unit_strain": 0.58, "lowest_form": {"mean_distance_from_Ni_to_its_3_nearest_N_Å": [1.882, 1.889, 1.896], "mean_distance_from_an_empty_site_of_Ta_to_its_neighbours_Å": [2.343, 2.348, 2.354]}, "saddle": {"direction": ["[1 1 0]", null, "[1 0 0]"], "mean_distance_from_Ni_to_its_3_nearest_N_Å": [2.084, 2.09, 2.096], "mean_distance_from_an_empty_site_of_Ta_to_its_neighbours_less_any_that_has_left_its_site_Å": [2.292, 2.298, 2.303]}, "barrier_eV": [2.933, 2.953, 2.851]}}, "run_times": ["PBEsol relaxation and search for lower states of the perfect supercell, in the DFT code (96 atoms): 102 s on 32 vCPUs (AMD EPYC).", "PBEsol relaxation and search for lower states, in the DFT code (95 atoms): 741 s on 32 vCPUs (AMD EPYC 9755).", "PBEsol relaxations and searches for lower states under strain of the perfect supercell, in the DFT code, 4 runs (96 atoms): 244 to 981 s each on 32 vCPUs (AMD EPYC, Intel Xeon).", "PBEsol relaxations and searches for lower states under strain, in the DFT code, 3 runs (95 atoms): 1,325 to 3,255 s each on 32 vCPUs (Intel Xeon).", "PBEsol saddle search, in the DFT code (95 atoms): 541 s on 32 vCPUs (AMD EPYC 9755).", "PBEsol saddle search and search for lower states, in the DFT code (95 atoms): 2,278 s on 32 vCPUs (AMD EPYC).", "PBEsol saddle searches and searches for lower states under strain, in the DFT code, 3 runs (95 atoms): 3,341 to 11,687 s each on 32 vCPUs (AMD EPYC, Intel Xeon).", "PBEsol saddle searches and searches for lower states under strain, in the DFT code, in which at least one calculation stopped for want of memory (95 atoms): 2,532 s on 32 vCPUs (Intel Xeon).", "r²SCAN relaxation and search for lower states of the perfect supercell, in the DFT code (96 atoms): 177 s on 32 vCPUs (AMD EPYC).", "r²SCAN relaxation and search for lower states, in the DFT code (95 atoms): 3,523 s on 32 vCPUs (Intel Xeon).", "r²SCAN saddle search and search for lower states, in the DFT code (95 atoms): 4,214 s on 32 vCPUs (Intel Xeon).", "RPBE relaxation and search for lower states of the perfect supercell, in the DFT code (96 atoms): 99 s on 32 vCPUs (AMD EPYC).", "RPBE relaxation and search for lower states, in the DFT code (95 atoms): 324 s on 32 vCPUs (AMD EPYC).", "RPBE saddle search and search for lower states, in the DFT code (95 atoms): 5,575 s on 32 vCPUs (Intel Xeon)."]}